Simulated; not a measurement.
{"formula": "Zr2ON2", "space_group": "P1", "property": "dielectric response", "method": {"name": "r²SCAN perturbation theory, at 0 K", "program": "dft"}, "notes": ["The indices and the reflectance, at normal incidence, hold well below the gap and above the vibrations, and the polarisability is by Clausius and Mossotti's relation. A single permittivity is a mean over directions, and the single index and the reflectance follow from the mean electronic permittivity. The principal indices are listed lowest first, and the birefringence is their spread.", "Tensors have x along a and y in the plane of a and b, and a Born tensor is that of the atom at its site's listed position, with a row for each direction of the field. An element's sites are numbered in the structure's order.", "The listed frequencies are harmonic, at Γ and transverse, with each degenerate set given once. Stability away from Γ wasn't calculated.", "The static permittivity is for a cell that keeps its shape, so it leaves out any part from a piezoelectric strain.", "The remaining notes are on the crystal's structure and ground state.", "The gap in r²SCAN is typically 20 to 30% too narrow, by our tests."], "caution": "Some of these results are doubtful; see the notes after them.", "structure": {"cell": {"a": 8.772, "b": 8.777, "c": 8.796, "alpha": 109.43, "beta": 109.42, "gamma": 109.43}, "sites": [["Zr", "1a", 0, 0, 0], ["Zr", "1a", 0.0034, 0.5009, 0.4927], ["Zr", "1a", 0.0417, 0.7843, 0.3204], ["Zr", "1a", 0.2204, 0.7494, 0.0427], ["Zr", "1a", 0.2468, 0.0384, 0.7793], ["Zr", "1a", 0.255, 0.5306, 0.274], ["Zr", "1a", 0.2833, 0.3145, 0.5337], ["Zr", "1a", 0.4686, 0.2919, 0.2493], ["Zr", "1a", 0.5011, 0.0689, 0.5691], ["Zr", "1a", 0.5083, 0.5642, 0.0707], ["Zr", "1a", 0.5472, 0.7828, 0.8189], ["Zr", "1a", 0.7258, 0.2554, 0.0321], ["Zr", "1a", 0.7561, 0.5425, 0.7958], ["Zr", "1a", 0.7682, 0.0334, 0.2855], ["Zr", "1a", 0.7939, 0.8163, 0.5347], ["Zr", "1a", 0.9738, 0.2852, 0.7532], ["O", "1a", 0.2691, 0.9977, 0.0209], ["O", "1a", 0.2881, 0.5862, 0.5601], ["O", "1a", 0.4779, 0.9811, 0.7651], ["O", "1a", 0.4828, 0.814, 0.0487], ["O", "1a", 0.5336, 0.2929, 0.51], ["O", "1a", 0.7093, 0.0237, 0.5082], ["O", "1a", 0.7205, 0.2746, 0.3046], ["O", "1a", 0.9924, 0.5461, 0.7497], ["N", "1a", 0.0186, 0.7618, 0.5628], ["N", "1a", 0.0258, 0.2645, 0.5219], ["N", "1a", 0.0286, 0.0806, 0.7959], ["N", "1a", 0.2144, 0.2612, 0.255], ["N", "1a", 0.222, 0.4937, 0.0114], ["N", "1a", 0.2513, 0.0718, 0.5507], ["N", "1a", 0.3071, 0.8094, 0.3191], ["N", "1a", 0.4964, 0.303, 0.0142], ["N", "1a", 0.5145, 0.5245, 0.8152], ["N", "1a", 0.528, 0.5654, 0.3303], ["N", "1a", 0.7394, 0.7598, 0.7379], ["N", "1a", 0.7636, 0.3014, 0.8239], ["N", "1a", 0.7889, 0.7995, 0.2727], ["N", "1a", 0.7944, 0.0447, 0.0563], ["N", "1a", 0.9824, 0.4986, 0.2432], ["N", "1a", 0.984, 0.7709, 0.0531]], "relaxed_in": "r²SCAN", "starting_structure": "a calculated one from the Materials Project"}, "values": {"static_permittivity": 28.4, "electronic_permittivity": 7.04, "ionic_permittivity": 21.3, "refractive_index": 2.65, "principal_refractive_indices": [2.632, 2.648, 2.677], "birefringence": 0.046, "reflectance_below_the_gap": 0.205, "electronic_polarisability_Å3_per_formula_unit": 10.4, "static_permittivity_tensor": [[28.1, 0.7, -0.1], [0.7, 28.9, 0.2], [-0.1, 0.2, 28.0]], "electronic_permittivity_tensor": [[6.99, 0.04, -0.03], [0.04, 7.11, 0.09], [-0.03, 0.09, 7.01]], "born_charges_e": [{"site": "Zr1", "mean": 4.97, "tensor": [[4.85, 0.69, 0.39], [0.69, 5.11, 0.67], [0.2, 0.26, 4.93]]}, {"site": "Zr2", "mean": 5.38, "tensor": [[4.56, -0.4, -0.43], [-0.34, 6.63, -0.81], [-0.43, -0.57, 4.95]]}, {"site": "Zr3", "mean": 4.82, "tensor": [[5.37, 0.01, -0.69], [0.05, 4.26, -0.08], [-0.82, -0.2, 4.83]]}, {"site": "Zr4", "mean": 5.17, "tensor": [[5.91, -0.92, -0.08], [-0.98, 4.99, -0.51], [0.43, -0.54, 4.6]]}, {"site": "Zr5", "mean": 5.51, "tensor": [[5.91, 1.03, -0.18], [1.16, 4.13, 0.52], [0.04, 0.44, 6.5]]}, {"site": "Zr6", "mean": 5.33, "tensor": [[6.27, -0.68, -0.35], [-0.68, 5.77, -0.78], [-0.54, -0.73, 3.95]]}, {"site": "Zr7", "mean": 5.11, "tensor": [[5.1, -0.17, 0.47], [-0.24, 5.24, -0.46], [0.45, -0.31, 4.98]]}, {"site": "Zr8", "mean": 5.04, "tensor": [[5.58, 0.3, -0.92], [0.35, 4.91, -0.07], [-0.85, -0.31, 4.62]]}, {"site": "Zr9", "mean": 5.42, "tensor": [[5.91, 0.38, 0.82], [0.6, 4.83, 1.01], [0.86, 1.01, 5.51]]}, {"site": "Zr10", "mean": 4.97, "tensor": [[4.6, 0.63, -0.35], [0.53, 5.42, -0.56], [-0.36, -0.19, 4.88]]}, {"site": "Zr11", "mean": 5.07, "tensor": [[4.91, -0.16, -0.17], [-0.21, 5.45, 0.73], [0.1, 0.74, 4.84]]}, {"site": "Zr12", "mean": 5.09, "tensor": [[4.96, -0.19, 0.44], [-0.1, 4.71, -0.1], [0.39, -0.18, 5.6]]}, {"site": "Zr13", "mean": 5.3, "tensor": [[5.64, -0.4, 0.88], [-0.58, 5.94, 0.69], [0.87, 0.78, 4.32]]}, {"site": "Zr14", "mean": 5.5, "tensor": [[3.58, 0.11, -0.08], [-0.05, 6.79, 0.13], [-0.09, -0.13, 6.14]]}, {"site": "Zr15", "mean": 5.18, "tensor": [[4.77, 0.52, 0.31], [0.77, 4.26, -0.32], [0.05, -0.2, 6.51]]}, {"site": "Zr16", "mean": 5.28, "tensor": [[5.06, -0.45, -0.38], [-0.42, 5.37, 0.47], [-0.23, 0.75, 5.42]]}, {"site": "O1", "mean": -3.0, "tensor": [[-2.41, 0.11, 0.11], [-0.21, -3.97, -0.09], [0.08, 0.37, -2.64]]}, {"site": "O2", "mean": -2.95, "tensor": [[-3.01, -0.22, -0.7], [-0.08, -2.52, -0.08], [-0.73, 0.03, -3.3]]}, {"site": "O3", "mean": -2.98, "tensor": [[-3.0, 0.64, -0.4], [0.52, -3.31, 0.37], [-0.17, 0.28, -2.64]]}, {"site": "O4", "mean": -2.99, "tensor": [[-3.93, -0.73, 0.26], [-0.35, -2.57, -0.08], [0.06, -0.07, -2.49]]}, {"site": "O5", "mean": -2.97, "tensor": [[-2.34, -0.18, -0.02], [-0.09, -3.27, 0.63], [-0.28, 0.43, -3.31]]}, {"site": "O6", "mean": -3.03, "tensor": [[-3.74, 0.3, 0.49], [0.05, -2.5, 0.02], [0.16, -0.13, -2.86]]}, {"site": "O7", "mean": -2.99, "tensor": [[-3.65, 0.33, -0.49], [0.22, -2.89, 0], [-0.22, -0.01, -2.42]]}, {"site": "O8", "mean": -3.08, "tensor": [[-2.94, 0.26, 0.59], [0.01, -2.7, 0.62], [0.46, 0.14, -3.6]]}, {"site": "N1", "mean": -3.67, "tensor": [[-3.66, 0.63, 0.25], [0.48, -4.02, -0.79], [0.21, -0.51, -3.33]]}, {"site": "N2", "mean": -3.76, "tensor": [[-4.09, -0.44, 0.21], [-0.3, -3.64, -0.09], [0.04, -0.1, -3.55]]}, {"site": "N3", "mean": -3.72, "tensor": [[-3.79, 0.3, 0.04], [0.23, -4.11, 0.32], [0.33, 0.06, -3.26]]}, {"site": "N4", "mean": -3.72, "tensor": [[-3.17, -0.31, -0.14], [-0.35, -3.87, -0.21], [0.24, -0.09, -4.12]]}, {"site": "N5", "mean": -3.61, "tensor": [[-3.57, 0.21, -0.32], [-0.07, -3.12, -0.27], [-0.56, -0.17, -4.14]]}, {"site": "N6", "mean": -3.67, "tensor": [[-3.37, 0.01, 0.34], [-0.14, -4.45, -0.02], [0.21, 0.06, -3.19]]}, {"site": "N7", "mean": -3.69, "tensor": [[-3.08, 0.21, -0.08], [0.28, -3.55, -0.67], [0.18, -0.63, -4.43]]}, {"site": "N8", "mean": -3.71, "tensor": [[-4.0, 0.12, 0.17], [0.38, -3.56, -0.61], [0.09, -0.44, -3.57]]}, {"site": "N9", "mean": -3.65, "tensor": [[-3.5, -0.42, 0.13], [-0.4, -3.37, 0.3], [0.02, -0.13, -4.09]]}, {"site": "N10", "mean": -3.73, "tensor": [[-3.82, -0.58, -0.29], [-0.23, -3.77, -0.33], [-0.52, -0.78, -3.59]]}, {"site": "N11", "mean": -3.7, "tensor": [[-3.61, -0.47, 0.44], [-0.5, -3.82, 0.31], [0.7, 0.83, -3.67]]}, {"site": "N12", "mean": -3.81, "tensor": [[-3.86, -0.23, 0.21], [-0.22, -3.79, 0.08], [0.34, 0.32, -3.77]]}, {"site": "N13", "mean": -3.72, "tensor": [[-3.86, -0.01, -0.57], [0.07, -4.09, 0.03], [-0.17, -0.07, -3.21]]}, {"site": "N14", "mean": -3.65, "tensor": [[-3.67, 0.56, 0.47], [0.2, -3.67, 0.13], [0.36, 0.14, -3.6]]}, {"site": "N15", "mean": -3.71, "tensor": [[-3.64, -0.34, -0.06], [-0.34, -3.67, -0.43], [-0.19, -0.63, -3.82]]}, {"site": "N16", "mean": -3.61, "tensor": [[-3.29, -0.05, -0.31], [0.31, -3.57, 0.34], [-0.68, 0.5, -3.98]]}], "infrared_active_frequencies_cm-1": [125, 131, 131, 133, 140, 142, 143, 144, 145, 146, 151, 155, 158, 159, 161, 163, 165, 170, 171, 178, 180, 185, 193, 194, 199, 206, 208, 211, 217, 223, 244, 245, 251, 256, 258, 261, 262, 263, 266, 269, 270, 275, 287, 294, 298, 302, 309, 319, 322, 328, 331, 334, 336, 340, 343, 346, 354, 358, 363, 367, 371, 378, 382, 393, 395, 400, 409, 410, 416, 420, 424, 429, 434, 439, 448, 448, 450, 459, 462, 467, 472, 474, 478, 480, 491, 497, 498, 503, 514, 525, 528, 531, 533, 543, 548, 554, 559, 566, 571, 586, 587, 598, 626, 653, 654, 660, 671, 685, 694, 698, 709, 722, 723, 730, 740, 751, 764], "permittivity_that_each_adds": [0.02, 0.01, 0.04, 0.02, 0.02, 0.04, 0.05, 0.01, 0.02, 0.04, 0.03, 0.01, 0.06, 0.01, 0.14, 0.02, 0.11, 0.04, 0.13, 0.21, 0.31, 0.46, 0.11, 0.23, 0.32, 0.09, 0.16, 0.14, 0.0, 0.02, 0.34, 0.19, 0.09, 0.33, 0.32, 0.02, 0.03, 0.11, 0.05, 0.02, 0.04, 0.07, 0.96, 0.71, 0.95, 1.53, 1.89, 0.71, 1.23, 0.91, 0.35, 0.14, 0.15, 0.27, 0.11, 0.39, 0.21, 0.17, 0.35, 0.38, 0.08, 0.17, 0.42, 0.33, 0.24, 0.34, 0.2, 0.44, 0.45, 0.14, 0.44, 0.16, 0.01, 0.17, 0.3, 0.23, 0.3, 0.05, 0.02, 0.06, 0.03, 0.06, 0.09, 0.03, 0.08, 0.08, 0.06, 0.02, 0.03, 0.04, 0.0, 0.03, 0.01, 0.01, 0.01, 0.01, 0.01, 0.06, 0.01, 0.03, 0.01, 0.01, 0.0, 0.01, 0.0, 0.0, 0.01, 0.05, 0.02, 0.04, 0.0, 0.03, 0.01, 0.03, 0.0, 0.01, 0.0], "other_optical_frequencies_cm-1": [], "highest_polar_longitudinal_frequency_cm-1": 769}, "ground_state": {"method": "r²SCAN", "program": "dft", "energy_above_hull_meV_per_atom": 0, "magnetic_order": "none"}, "notes_on_the_results": {"notes": ["The k-mesh may be coarse for the vibrations. It wasn't refined further, since a small error in their forces would change the static permittivity by under 4%.", "Of the 21.3 that the ions add to the mean permittivity, 1.89 comes from the vibration at 309 cm⁻¹ (kinetic energy 44% O, 39% Zr and 17% N). The lowest vibration that adds 0.1 or more is at 161 cm⁻¹ (96% Zr), and adds 0.14. The polar vibrations' mean frequency, weighted by what each adds and taken over inverse squares, is 288 cm⁻¹.", "The lowest optical vibration's kinetic energy is 96% Zr, and the highest one's 93% N."], "on_the_method": {"known_error": "In our tests against measurements, in r²SCAN, electronic permittivities over 5, in transition metals' compounds, were typically 16% too high (12 crystals), and static ones from 20 to 40 were 16% off (20, mostly measured at room temperature)."}}, "run_times": {"this_property": ["r²SCAN DFPT Γ-point phonons, permittivity and Born charges with their ground state (40 atoms, 3×3×3 k-mesh, further k-points of its own for the field's response): 11 min on 16 vCPUs (Intel Xeon)."]}}